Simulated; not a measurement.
{"material": "amorphous SiO₂/largely crystalline HfO₂ with an oxide layer of 75% Tc and 25% Zr", "family": "dipole layers between amorphous silica and largely crystalline hafnia", "design": {"dopant": "Tc", "codopant": "Zr", "share": 25}, "added_cations_1e14_per_cm2": {"Tc": 5.44, "Zr": 1.81}, "method": "Learned potentials made this structure. NEP89 quenched the two films, and PET-MAD relaxed them, and then, with every mass set to 25 u, melted the middle of the stack at 5000 K, held it at 3200 K for 4.5 ps, cooled it to 1400 K in 9 ps and then to 100 K, and relaxed it. r²SCAN at 500 eV (PAW, Γ point, dipole correction) then relaxed it for up to 12 steps, towards 0.12 eV/Å. Atoms tagged 0 stayed where the potentials put them, and those tagged 2 moved as one body. The undoped stacks' and crystalline oxides' values were calculated beforehand in the DFT code, with the same PAW files. A threshold shift is the vacuum step of a blank, which is the same stack with a layer of HfO₂, less this stack's. In trials with Tc alone, no chain of bonds joined the silica to the hafnia in 8 of 11 cells. The shift of such a cell is that of two separate faces with the oxide between them, and not of a bonded gate stack.", "check_against_measurements": "This method missed its check: for six elements, differences between mean shifts were 0.32 V off, where 0.25 was allowed and predicting no change gives 0.44. That supports a large change's direction, and not its size. The other quantities are unchecked. No measured shift was compared for Tc. No measured shift was compared for Zr.", "limits": "There is no silicon channel, gate metal or fixed charge, and the layer was put at the interface by hand. The potentials have no explicit long-range electrostatics. PET-MAD's energies favour large dipoles more than r²SCAN's do, so it probably exaggerates differences between layers. The slab's free faces can set its gap. The melt's height is fixed by an assumed volume for each oxide, which the added thickness mostly repeats.", "note": "This is one small glass. Its step scatters from glass to glass by 0.6 to 1.2 V, depending on the layer, so only the mean of many is a prediction. A state's shares are as the DFT code divides it among the atoms, and another division would give other shares.", "zero_of_the_shifts": "The blank only adds HfO₂ to HfO₂, which should shift nothing, yet its vacuum step lies 0.26 ± 0.05 V from that of the stack with no layer, for an unknown cause. So the zero of these shifts is unsure by about that much, and those from the blank were mostly more negative than the measured ones. This layer's mean shift is negative from the blank and positive from the stack with no layer, so the calculation doesn't show which way it moves a threshold.", "left_out_of_the_mean_because": "the gap was under 0.2 eV", "r2SCAN": {"vacuum_step_hafnia_less_silica_eV": -2.649, "slab_gap_eV": 0.053, "highest_filled_state_shares": {"O": 0.94, "Si": 0.06, "Hf": 0.0, "Tc": 0.0, "Zr": 0.0}, "lowest_empty_state_shares": {"O": 0.47, "Si": 0.0, "Hf": 0.03, "Tc": 0.49, "Zr": 0.0}, "threshold_shift_V": 1.149, "largest_force_left_eV_per_angstrom": 0.11, "dopants": {"Tc": {"effective_coordination_number": 4.18, "oxygen_bond_angstrom": 1.748, "share_of_its_oxygens_on_Si": 0.11, "share_of_its_oxygens_on_Hf": 0.41}, "Zr": {"effective_coordination_number": 5.57, "oxygen_bond_angstrom": 2.086, "share_of_its_oxygens_on_Si": 0.15, "share_of_its_oxygens_on_Hf": 0.54}}, "Si_O_Si_bridges": 46, "oxygens_on_one_Si": 5, "O_O_bonds": 0}, "structure_from_the_learned_potentials": {"cell_angstrom": [10.5, 10.5, 32.0], "elements": "O Si O O O O Si O O O Si O O O Si O O Si O Si O Si O O O Si O Si Si O Si Si O O O O Si O O O O O Si O O O O O Si Si Si Si O O O O O O O O Si O O Si Si Si O O Si O Si O O Hf O Hf Hf Hf Hf O Hf O Hf Hf O O Hf O Hf O Hf O Hf O O Hf O O O Hf O Hf O O O O O O O O O O Hf O O O O O O O O O O O Hf Hf Hf O Hf O O Hf O O O O Hf O Hf O Hf O O O Tc Zr Tc O O Zr O Tc O O O O O Tc O O O O Tc O O O O O O O O O O O O Tc O", "tags": "010100001001101001000101011101000010001111011110110101011011111010010011112211221221121212112222111112212221122121222111122212211112121112222121111111111111111111111111111111111", "positions_angstrom": [[2.121, 7.28, 5.418], [6.489, 9.038, 10.083], [10.264, 1.556, 8.153], [3.196, 4.567, 9.87], [2.691, 8.242, 7.907], [8.355, 8.876, 6.972], [4.831, 10.38, 6.301], [0.05, 10.174, 6.192], [7.971, 9.681, 10.262], [6.27, 8.581, 8.54], [0.687, 0.964, 6.929], [2.343, 9.482, 11.261], [1.442, 2.694, 10.108], [10.127, 7.461, 5.789], [1.266, 8.334, 11.38], [0.096, 8.623, 8.204], [5.405, 4.219, 6.567], [4.591, 5.283, 10.189], [1.073, 3.748, 7.757], [0.381, 2.865, 8.912], [3.674, 9.359, 5.723], [9.047, 4.312, 13.411], [3.021, 3.514, 5.894], [9.612, 1.057, 10.982], [0.8, 4.905, 5.434], [6.507, 3.591, 12.087], [10.026, 5.587, 13.442], [3.989, 2.259, 13.088], [0.868, 6.426, 6.001], [5.631, 4.45, 11.077], [1.425, 3.586, 6.182], [3.498, 0.993, 8.524], [4.831, 1.484, 5.827], [4.603, 10.494, 7.894], [7.453, 2.598, 11.206], [6.742, 6.724, 6.81], [9.913, 8.779, 6.742], [4.023, 2.496, 8.126], [3.377, 0.8, 10.091], [1.254, 4.901, 11.609], [2.113, 5.268, 14.095], [9.612, 5.254, 21.322], [6.857, 8.356, 7.054], [4.189, 6.588, 11.063], [1.34, 7.348, 12.664], [9.553, 3.396, 9.735], [6.471, 7.768, 11.128], [1.055, 6.288, 7.62], [5.107, 7.544, 11.994], [1.096, 5.777, 12.962], [1.317, 7.613, 8.51], [9.108, 10.075, 11.309], [0.813, 2.128, 5.779], [10.276, 9.006, 11.422], [2.126, 0.716, 7.671], [3.948, 0.754, 12.602], [3.164, 3.2, 12.075], [6.137, 9.443, 6.058], [9.668, 3.178, 12.442], [1.353, 7.359, 10.077], [3.864, 10.199, 11.348], [8.875, 3.696, 14.916], [5.443, 1.131, 16.533], [5.452, 5.758, 7.181], [9.064, 2.577, 11.054], [3.242, 7.932, 6.389], [4.287, 6.706, 6.574], [4.363, 8.86, 12.42], [4.372, 2.923, 6.583], [5.309, 5.519, 8.787], [2.25, 3.819, 10.939], [5.341, 10.039, 10.53], [2.642, 9.766, 20.905], [9.679, 8.572, 22.392], [2.576, 3.424, 24.561], [4.326, 4.838, 25.047], [4.268, 5.825, 21.362], [9.49, 3.489, 22.451], [4.326, 10.085, 25.061], [6.08, 5.95, 24.767], [6.189, 8.312, 22.447], [9.575, 3.42, 24.565], [0.826, 4.835, 25.047], [2.652, 8.503, 22.473], [5.994, 1.705, 20.916], [2.576, 0.698, 24.765], [1.006, 0.498, 20.967], [4.325, 8.711, 26.532], [9.505, 0.25, 17.983], [7.822, 3.463, 26.52], [9.701, 7.079, 18.769], [4.272, 4.538, 22.945], [9.577, 2.169, 26.149], [2.575, 8.672, 24.577], [4.323, 3.466, 26.518], [0.827, 10.084, 25.061], [9.518, 8.744, 17.839], [0.906, 7.333, 22.83], [8.031, 0.584, 19.135], [0.979, 5.989, 21.373], [6.032, 9.645, 20.97], [7.828, 4.836, 25.051], [0.826, 6.27, 26.578], [4.28, 0.689, 19.017], [4.327, 1.027, 26.577], [6.073, 3.426, 24.563], [6.074, 8.673, 24.577], [2.684, 7.128, 20.859], [7.8, 9.681, 22.908], [0.827, 1.026, 26.579], [0.829, 3.464, 26.518], [9.561, 10.18, 21.145], [2.576, 7.417, 26.156], [2.547, 4.602, 21.029], [7.832, 6.27, 26.581], [9.576, 0.693, 24.77], [6.078, 0.698, 24.767], [5.842, 4.502, 20.953], [7.647, 4.624, 22.891], [2.574, 5.816, 16.931], [0.474, 2.212, 22.025], [9.578, 5.948, 24.763], [9.574, 8.669, 24.576], [4.326, 6.271, 26.576], [4.303, 0.574, 21.206], [7.825, 10.083, 25.063], [6.077, 2.174, 26.148], [2.644, 1.781, 20.916], [2.518, 3.159, 22.407], [4.313, 9.837, 22.915], [8.472, 10.189, 12.884], [2.577, 2.174, 26.146], [10.282, 7.665, 20.575], [2.575, 5.95, 24.762], [4.194, 5.935, 19.095], [4.288, 2.03, 22.727], [7.625, 0.452, 21.077], [7.827, 1.024, 26.582], [9.578, 7.416, 26.156], [0.826, 8.711, 26.532], [6.078, 7.419, 26.158], [4.36, 7.299, 22.761], [7.822, 8.71, 26.534], [8.016, 2.067, 22.372], [5.476, 6.409, 15.15], [6.042, 3.083, 22.422], [9.333, 3.86, 16.698], [9.74, 5.433, 17.403], [3.313, 2.497, 14.538], [2.552, 4.002, 15.565], [2.882, 0.178, 16.669], [3.989, 1.223, 17.378], [3.345, 2.87, 17.311], [0.579, 0.538, 19.046], [0.865, 4.548, 22.961], [6.865, 9.208, 14.973], [8.022, 3.971, 20.365], [8.443, 9.603, 14.593], [1.08, 6.048, 19.111], [0.921, 9.87, 22.875], [5.521, 6.695, 13.369], [7.974, 6.443, 19.446], [7.58, 5.534, 21.004], [8.068, 7.183, 22.194], [9.677, 2.398, 17.567], [7.523, 4.586, 12.917], [7.694, 3.925, 17.111], [9.048, 0.234, 15.782], [0.667, 3.745, 16.027], [2.753, 8.192, 18.219], [6.068, 6.797, 21.012], [4.611, 7.603, 15.936], [5.545, 2.794, 13.101], [7.03, 6.364, 15.784], [4.696, 4.91, 15.484], [2.707, 6.552, 18.48], [9.351, 8.212, 14.699]]}, "structure_after_r2SCAN": {"cell_angstrom": [10.5, 10.5, 32.0], "elements": "O Si O O O O Si O O O Si O O O Si O O Si O Si O Si O O O Si O Si Si O Si Si O O O O Si O O O O O Si O O O O O Si Si Si Si O O O O O O O O Si O O Si Si Si O O Si O Si O O Hf O Hf Hf Hf Hf O Hf O Hf Hf O O Hf O Hf O Hf O Hf O O Hf O O O Hf O Hf O O O O O O O O O O Hf O O O O O O O O O O O Hf Hf Hf O Hf O O Hf O O O O Hf O Hf O Hf O O O Tc Zr Tc O O Zr O Tc O O O O O Tc O O O O Tc O O O O O O O O O O O O Tc O", "tags": "010100001001101001000101011101000010001111011110110101011011111010010011112211221221121212112222111112212221122121222111122212211112121112222121111111111111111111111111111111111", "positions_angstrom": [[2.121, 7.28, 5.418], [6.492, 9.029, 10.075], [10.264, 1.556, 8.153], [3.229, 4.516, 9.892], [2.691, 8.242, 7.907], [8.355, 8.876, 6.972], [4.831, 10.38, 6.301], [0.05, 10.174, 6.192], [7.979, 9.658, 10.256], [6.27, 8.581, 8.54], [0.687, 0.964, 6.929], [2.349, 9.461, 11.278], [1.429, 2.685, 10.12], [10.127, 7.461, 5.789], [1.277, 8.306, 11.379], [0.096, 8.623, 8.204], [5.405, 4.219, 6.567], [4.614, 5.255, 10.189], [1.073, 3.748, 7.757], [0.381, 2.865, 8.912], [3.674, 9.359, 5.723], [9.088, 4.248, 13.384], [3.021, 3.514, 5.894], [9.631, 1.037, 10.933], [0.8, 4.905, 5.434], [6.523, 3.555, 12.091], [10.031, 5.546, 13.44], [3.991, 2.234, 13.093], [0.868, 6.426, 6.001], [5.672, 4.446, 11.086], [1.425, 3.586, 6.182], [3.498, 0.993, 8.524], [4.831, 1.484, 5.827], [4.603, 10.494, 7.894], [7.467, 2.559, 11.217], [6.742, 6.724, 6.81], [9.913, 8.779, 6.742], [4.023, 2.496, 8.126], [3.384, 0.789, 10.097], [1.277, 4.891, 11.617], [2.093, 5.237, 14.126], [9.575, 4.848, 21.204], [6.857, 8.356, 7.054], [4.195, 6.551, 11.076], [1.342, 7.329, 12.675], [9.544, 3.402, 9.716], [6.474, 7.757, 11.122], [1.055, 6.288, 7.62], [5.109, 7.528, 11.976], [1.097, 5.76, 12.964], [1.317, 7.613, 8.51], [9.137, 10.06, 11.269], [0.813, 2.128, 5.779], [10.288, 8.982, 11.418], [2.126, 0.716, 7.671], [3.932, 0.726, 12.623], [3.143, 3.169, 12.103], [6.137, 9.443, 6.058], [9.708, 3.148, 12.388], [1.365, 7.339, 10.078], [3.867, 10.183, 11.355], [9.051, 3.527, 14.858], [5.334, 0.975, 16.507], [5.452, 5.758, 7.181], [9.074, 2.552, 11.014], [3.242, 7.932, 6.389], [4.287, 6.706, 6.574], [4.367, 8.832, 12.427], [4.372, 2.923, 6.583], [5.309, 5.519, 8.787], [2.256, 3.795, 10.946], [5.354, 10.032, 10.556], [2.623, 9.522, 20.899], [9.657, 8.344, 22.406], [2.565, 3.193, 24.567], [4.316, 4.607, 25.053], [4.24, 5.572, 21.377], [9.537, 3.232, 22.498], [4.315, 9.854, 25.066], [6.07, 5.719, 24.772], [6.205, 8.092, 22.464], [9.564, 3.189, 24.571], [0.815, 4.604, 25.053], [2.633, 8.269, 22.477], [5.983, 1.458, 20.932], [2.565, 0.467, 24.77], [0.996, 0.265, 20.975], [4.314, 8.48, 26.538], [9.52, 0.111, 17.948], [7.811, 3.231, 26.525], [9.747, 6.941, 18.733], [4.252, 4.291, 22.952], [9.566, 1.938, 26.155], [2.564, 8.441, 24.583], [4.312, 3.235, 26.524], [0.816, 9.852, 25.066], [9.624, 8.598, 17.809], [0.886, 7.072, 22.829], [8.046, 0.353, 19.121], [0.926, 5.747, 21.354], [6.031, 9.39, 20.962], [7.817, 4.605, 25.056], [0.815, 6.039, 26.584], [4.229, 0.556, 19.008], [4.316, 0.796, 26.583], [6.062, 3.194, 24.569], [6.063, 8.442, 24.583], [2.654, 6.876, 20.856], [7.769, 9.512, 22.925], [0.816, 0.794, 26.584], [0.818, 3.233, 26.523], [9.555, 9.946, 21.168], [2.566, 7.186, 26.162], [2.52, 4.367, 21.036], [7.821, 6.038, 26.586], [9.565, 0.462, 24.775], [6.067, 0.467, 24.772], [5.815, 4.226, 20.972], [7.644, 4.414, 22.75], [2.681, 5.806, 16.966], [0.5, 1.957, 22.095], [9.567, 5.717, 24.768], [9.564, 8.438, 24.581], [4.315, 6.04, 26.582], [4.287, 0.34, 21.194], [7.814, 9.852, 25.068], [6.066, 1.942, 26.153], [2.629, 1.547, 20.936], [2.508, 2.918, 22.416], [4.294, 9.604, 22.915], [8.508, 10.207, 12.857], [2.566, 1.943, 26.152], [10.278, 7.416, 20.605], [2.564, 5.719, 24.768], [4.236, 5.751, 19.15], [4.276, 1.789, 22.729], [7.618, 0.209, 21.046], [7.816, 0.793, 26.588], [9.567, 7.185, 26.162], [0.816, 8.48, 26.538], [6.067, 7.188, 26.164], [4.353, 7.062, 22.745], [7.811, 8.479, 26.539], [8.048, 1.888, 22.249], [5.53, 6.382, 15.133], [6.022, 2.834, 22.428], [9.35, 3.728, 16.657], [9.618, 5.317, 17.46], [3.33, 2.485, 14.558], [2.603, 4.0, 15.578], [2.734, 0.151, 16.692], [3.911, 1.13, 17.384], [3.361, 2.809, 17.351], [0.548, 0.401, 19.072], [0.848, 4.33, 22.963], [6.855, 9.07, 14.826], [7.836, 4.032, 19.847], [8.439, 9.498, 14.509], [1.103, 5.901, 19.078], [0.927, 9.629, 22.886], [5.534, 6.671, 13.361], [8.005, 6.503, 19.603], [7.531, 5.32, 20.887], [8.052, 7.031, 22.255], [9.648, 2.22, 17.475], [7.542, 4.513, 12.966], [7.68, 3.783, 16.935], [9.017, 0.066, 15.77], [0.729, 3.774, 16.166], [2.856, 8.09, 18.36], [6.059, 6.534, 21.033], [4.712, 7.574, 15.968], [5.544, 2.764, 13.094], [7.1, 6.291, 15.717], [4.727, 4.89, 15.457], [2.766, 6.442, 18.557], [9.353, 8.112, 14.543]]}, "run_times": ["melt and quench of 2 cells with the learned potential PET-MAD, 64 runs (177 atoms): 2,389 to 5,946 s each on 4 vCPUs (AMD EPYC, Intel Xeon).", "r²SCAN relaxation, 128 runs (177 atoms): 175 to 1,146 s each on 16 vCPUs (AMD EPYC, Intel Xeon).", "HSE06 single point, 2 runs (177 atoms): 829 to 1,433 s each on 16 vCPUs (AMD EPYC, Intel Xeon)."]}